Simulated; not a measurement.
{"material": "LaPt5", "space_group": "P6/mmm (191)", "method": "Plane-wave PAW DFT in our DFT code, on a perfect, fully ordered crystal, which may really be disordered, or stable only at another pressure or temperature. The main method, r²SCAN, relaxed it at 0 K within its space group, and searched its primitive cell for a lower electronic or magnetic state. Its Fermi surface is in r²SCAN, PBEsol, LAK (the meta-GGA of Lebeda, Aschebrock and Kümmel), HSE06 and r²SCAN with spin–orbit coupling, all from that structure and any moments, with no further search. Spin–orbit coupling is left out unless it's named. The interpolated bands were cut into sheets at a row of energies, for a thermal mean at 295 K, and Chambers's formula was summed over the electrons' semiclassical orbits on them, without magnetic breakdown. Except in any section on phonons, the scattering isn't calculated. Every state is assumed to have either the same mean free path λ or the same relaxation time, whose size then cancels from the weak-field Hall coefficient. In r²SCAN, PBEsol, LAK, HSE06 and r²SCAN with spin–orbit coupling the sheets are the program's coarser ones, since the run with the usual ones failed. The Hall tensors for assumed scattering in r²SCAN, PBEsol, LAK, HSE06 and r²SCAN with spin–orbit coupling, at 295 K, and any bands' parts of them, come instead from further runs, in which our own code summed the weak-field limit of Chambers's formula over the sheets' triangles, with no orbits. Those sheets were cut at the usual accuracy, though in r²SCAN, HSE06 and r²SCAN with spin–orbit coupling without the program's optional refinement.", "definitions": "The Hall tensor R is that of E = (R B) × J, and is negative for electrons. Its mean is a third of its trace. The Hall density is 1/|eR|, from that mean, and counts the carriers only for a single round pocket. ρλ is the resistivity times an equal path, and its mean is that of the mean conductivity. The Hall mobility is the size of the mean R over the mean resistivity, so in an anisotropic metal it mixes directions. It's left out where the anisotropy is extreme, or puts it above the mobility for every choice of axes. The ballistic conductance is per area of the named plane. x lies along a, y in the plane of a and b, and z at right angles to both.", "tests": "Our tests, as shares of a Hall tensor's largest component (or of 0.5e-10 m³/C, if that is more), for assumed scattering: in the main method, finer meshes and sheets moved about 4,000 metals' tensors at 0 K by a median 0.3%, about one in 100 by over 10%, and the worst by 56%. Our own sum over the triangles stands in for the orbits where the usual sheets failed, where ρλ differs over tenfold between directions, or where the tensors at 0 and 295 K lie very far apart. In PBEsol, VASP with BoltzTraP2 repeated 131 cells of up to 8 atoms within a median 2.5% for equal paths and 5% for equal times, though a tenth were over about 20% off, and the worst 73%. The finer settings moved the mean transverse magnetoresistance at 100 T nm by a median 0.3% of itself and up to 20%, where it's over 0.001%. HSE06's k-mesh is twice as coarse as the others', and neither it nor the phonons' meshes were tested.", "lab_check": "Our Hall coefficients missed their lab check, which was fixed beforehand for equal paths. In 15 nonmagnetic compounds at room temperature, two of them silicides and none an aluminide, the main method's differed from the measured ones by a median 59%, with one sign wrong, and 5 of 14 elements' signs were wrong too. For equal times the compounds' differed by 57%, with no sign wrong. With the phonons' own scattering they differed by 39%, with no sign wrong, in the 14 that gave a value. Most of the measurements are of films or were read off figures, and three doubtful ones were left out. Other studies of three of our worst misses, which we looked for only afterwards, differ from those used by up to tenfold and lie nearer to ours, so these figures may overstate our errors up to twofold.", "series": ["The La–Pt system: Hall coefficients", "Crystals in P6/mmm with 2+3 Pt and 1 X in the primitive cell: Hall coefficients", "Crystals in P6/mmm with 1 La and 2+3 X in the primitive cell: Hall coefficients"], "doubts": ["Some of these results are doubtful; see the notes after them."], "with_the_phonons'_scattering": "Its phonons weren't calculated, so its stability is unchecked too.", "Hall_coefficient_at_295_K_for_assumed_scattering_1e-10_m3_C": {"r²SCAN": {"equal_mean_free_paths": {"field along a": 0.063, "field along c": 3.0, "mean": 1.04}, "equal_relaxation_times": {"field along a": 0.476, "field along c": 3.13, "mean": 1.36}}, "PBEsol": {"equal_mean_free_paths": {"field along a": 0.084, "field along c": 2.63, "mean": 0.933}, "equal_relaxation_times": {"field along a": 0.59, "field along c": 2.91, "mean": 1.36}}, "LAK": {"equal_mean_free_paths": {"field along a": 0.028, "field along c": 2.89, "mean": 0.982}, "equal_relaxation_times": {"field along a": 0.336, "field along c": 3.29, "mean": 1.32}}, "HSE06": {"equal_mean_free_paths": {"field along a": -0.055, "field along c": 2.05, "mean": 0.648}, "equal_relaxation_times": {"field along a": 0.175, "field along c": 3.24, "mean": 1.2}}, "r²SCAN with spin–orbit coupling": {"equal_mean_free_paths": {"field along a": 1.64, "field along c": 5.54, "mean": 2.94}, "equal_relaxation_times": {"field along a": 2.21, "field along c": 2.65, "mean": 2.35}}}, "its_mean_for_equal_paths": {"sign": "All 5 methods with a value have it positive, though they share that assumption.", "range_across_methods_1e-10_m3_C": 2.29, "as_percent_of_their_mean_size": 180.0}, "from_that_mean": {"r²SCAN": {"sign": "as of holes", "Hall_density_1e22_per_cm3": 5.99, "Hall_density_per_atom": 1.12, "Hall_mobility_for_each_nm_of_path_cm2_V_s": 0.968}, "PBEsol": {"sign": "as of holes", "Hall_density_1e22_per_cm3": 6.69, "Hall_density_per_atom": 1.25, "Hall_mobility_for_each_nm_of_path_cm2_V_s": 0.885}, "LAK": {"sign": "as of holes", "Hall_density_1e22_per_cm3": 6.35, "Hall_density_per_atom": 1.19, "Hall_mobility_for_each_nm_of_path_cm2_V_s": 0.9}, "HSE06": {"sign": "as of holes", "Hall_density_1e22_per_cm3": 9.64, "Hall_density_per_atom": 1.8, "Hall_mobility_for_each_nm_of_path_cm2_V_s": 0.6}, "r²SCAN with spin–orbit coupling": {"sign": "as of holes", "Hall_density_1e22_per_cm3": 2.13, "Hall_density_per_atom": 0.397, "Hall_mobility_for_each_nm_of_path_cm2_V_s": 2.27}}, "by_band_in_r²SCAN_for_equal_paths": {"about": "The bands near the Fermi level, upwards in energy, but for those with next to no part. Two that a screw axis sticks together on a face of the zone count as one.", "bands": [{"percent_of_the_conductivity": 1.0, "part_of_the_mean_Hall_coefficient_1e-10_m3_C": 0.249}, {"percent_of_the_conductivity": 4.2, "part_of_the_mean_Hall_coefficient_1e-10_m3_C": 0.572}, {"percent_of_the_conductivity": 8.6, "part_of_the_mean_Hall_coefficient_1e-10_m3_C": 0.812}, {"percent_of_the_conductivity": 71.4, "part_of_the_mean_Hall_coefficient_1e-10_m3_C": 2.17}, {"percent_of_the_conductivity": 14.7, "part_of_the_mean_Hall_coefficient_1e-10_m3_C": -2.77}]}, "magnetoresistance": {"about": "The rise of the resistivity in a field, in % and to no finer than 0.001, for equal paths. It depends only on the field times the path. A mean is over fields and currents along x, y and z. These values have no lab check.", "transverse_mean": {"r²SCAN": {"100 T nm": 3.5, "1000 T nm": 66.0}, "PBEsol": {"100 T nm": 3.4, "1000 T nm": 66.0}, "LAK": {"100 T nm": 3.5, "1000 T nm": 66.0}, "HSE06": {"100 T nm": 3.5, "1000 T nm": 69.0}, "r²SCAN with spin–orbit coupling": {"100 T nm": 2.6, "1000 T nm": 57.0}}, "longitudinal_mean": {"r²SCAN": {"100 T nm": 1.9, "1000 T nm": 24.0}, "PBEsol": {"100 T nm": 1.8, "1000 T nm": 24.0}, "LAK": {"100 T nm": 1.9, "1000 T nm": 24.0}, "HSE06": {"100 T nm": 1.9, "1000 T nm": 24.0}, "r²SCAN with spin–orbit coupling": {"100 T nm": 1.3, "1000 T nm": 20.0}}, "in_r²SCAN_at_100_T_nm": {"field along x": {"current along x": 2.4, "current along y": 4.7, "current along z": 3.3}, "field along y": {"current along x": 4.7, "current along y": 2.5, "current along z": 3.3}, "field along z": {"current along x": 2.6, "current along y": 2.6, "current along z": 0.87}}}, "Fermi_surface": {"r²SCAN": {"rho_lambda_1e-16_ohm_m2": {"along a": 14.6, "along c": 7.07, "mean": 10.8}, "mean_speed_1e5_m_s": 5.47, "ballistic_conductance_1e15_S_m2": {"(0001)": 0.879, "(10-10)": 0.542, "(11-20)": 0.545, "(10-11)": 0.781}}, "PBEsol": {"rho_lambda_1e-16_ohm_m2": {"along a": 13.9, "along c": 7.11, "mean": 10.5}, "mean_speed_1e5_m_s": 5.1, "ballistic_conductance_1e15_S_m2": {"(0001)": 0.883, "(10-10)": 0.565, "(11-20)": 0.568, "(10-11)": 0.792}}, "LAK": {"rho_lambda_1e-16_ohm_m2": {"along a": 15.0, "along c": 7.08, "mean": 10.9}, "mean_speed_1e5_m_s": 5.57, "ballistic_conductance_1e15_S_m2": {"(0001)": 0.877, "(10-10)": 0.529, "(11-20)": 0.532, "(10-11)": 0.773}}, "HSE06": {"rho_lambda_1e-16_ohm_m2": {"along a": 14.5, "along c": 7.16, "mean": 10.8}, "mean_speed_1e5_m_s": 6.51, "ballistic_conductance_1e15_S_m2": {"(0001)": 0.86, "(10-10)": 0.539, "(11-20)": 0.543, "(10-11)": 0.778}}, "r²SCAN with spin–orbit coupling": {"rho_lambda_1e-16_ohm_m2": {"along a": 18.1, "along c": 8.22, "mean": 12.9}, "mean_speed_1e5_m_s": 4.58, "ballistic_conductance_1e15_S_m2": {"(0001)": 0.75, "(10-10)": 0.444, "(11-20)": 0.446, "(10-11)": 0.659}}}, "at_0_K": {"Hall_coefficient_1e-10_m3_C": {"r²SCAN": {"equal_mean_free_paths": {"field along a": 0.314, "field along c": 3.09, "mean": 1.24}, "equal_relaxation_times": {"field along a": 0.767, "field along c": 3.28, "mean": 1.6}}}, "largest_change_of_a_component_with_finer_meshes_and_sheets_in_r²SCAN": {"equal_mean_free_paths": {"1e-10_m3_C": 0.055, "percent_of_the_largest_component": 1.8}, "equal_relaxation_times": {"1e-10_m3_C": 0.015, "percent_of_the_largest_component": 0.5}}}, "copper_calculated_likewise": {"Hall_coefficient_at_295_K_1e-10_m3_C": {"with_the_phonons'_scattering": {"r²SCAN": -0.399, "PBEsol": -0.389, "RPBE": -0.477}, "equal_mean_free_paths": {"r²SCAN": -0.357, "PBEsol": -0.358, "LAK": -0.35, "HSE06": -0.375}, "equal_relaxation_times": {"r²SCAN": -0.452, "PBEsol": -0.453, "LAK": -0.444, "HSE06": -0.472}}, "transverse_magnetoresistance_at_100_T_nm_percent": {"r²SCAN": 0.027, "PBEsol": 0.027, "LAK": 0.027, "HSE06": 0.028}}, "structure_in_r²SCAN": {"conventional_cell": {"lengths_A": [5.425, 5.425, 4.3974], "angles_deg": [90.0, 90.0, 120.0]}, "primitive_vectors_A": [[5.425, 0.0, 0.0], [-2.7125, 4.6982, 0.0], [0.0, 0.0, 4.3974]], "fractional_sites": [["La", 0.0, 0.0, 0.0], ["Pt", 0.3333, 0.6667, 0.0], ["Pt", 0.6667, 0.3333, 0.0], ["Pt", 0.5, 0.0, 0.5], ["Pt", 0.0, 0.5, 0.5], ["Pt", 0.5, 0.5, 0.5]]}, "notes_on_the_results": {"doubts": ["In HSE06 the program warned of a possible lower state, with a gap or unpaired spins, though true metals can get that warning too. None was searched for.", "In r²SCAN its bands' parts of the mean Hall coefficient for equal paths nearly cancel, so unequal scattering could change even its sign.", "In r²SCAN its ρλ differs 2.1-fold between directions, so a polycrystal's Hall coefficient can lie far from this mean."]}, "run_times": ["r²SCAN relaxation of the crystal, with a search for lower electronic states, in our DFT code (6 atoms): 52 s on 32 vCPUs (AMD EPYC).", "r²SCAN Fermi sheets at 295 K, with their orbits in a magnetic field, in our DFT code, in which at least one calculation stopped for want of memory: 45 s on 16 vCPUs (Intel Xeon).", "r²SCAN Fermi sheets at 295 K, with their orbits in a magnetic field, in our DFT code (6 atoms): 158 s on 16 vCPUs (Intel Xeon).", "r²SCAN Fermi sheets at 0 K, with their orbits in a magnetic field, in our DFT code, 2 runs (6 atoms): 111 to 177 s each on 16 vCPUs (AMD EPYC 9755, Intel Xeon).", "PBEsol Fermi sheets at 295 K, with their orbits in a magnetic field, in our DFT code, in which at least one calculation stopped for want of memory: 41 s on 16 vCPUs (Intel Xeon).", "PBEsol Fermi sheets at 295 K, with their orbits in a magnetic field, in our DFT code (6 atoms): 108 s on 16 vCPUs (Intel Xeon).", "LAK Fermi sheets at 295 K, with their orbits in a magnetic field, in our DFT code, in which at least one calculation stopped for want of memory: 26 s on 16 vCPUs (AMD EPYC).", "LAK Fermi sheets at 295 K, with their orbits in a magnetic field, in our DFT code (6 atoms): 204 s on 16 vCPUs (Intel Xeon).", "HSE06 Fermi sheets at 295 K, with their orbits in a magnetic field, in our DFT code, in which at least one calculation stopped for want of memory: 47 s on 16 vCPUs (AMD EPYC).", "HSE06 Fermi sheets at 295 K, with their orbits in a magnetic field, in our DFT code (6 atoms): 51 s on 16 vCPUs (AMD EPYC).", "r²SCAN with spin–orbit coupling Fermi sheets at 295 K, with their orbits in a magnetic field, in our DFT code, in which at least one calculation stopped for want of memory: 132 s on 16 vCPUs (AMD EPYC).", "r²SCAN with spin–orbit coupling Fermi sheets at 295 K, with their orbits in a magnetic field, in our DFT code (6 atoms): 108 s on 16 vCPUs (Intel Xeon).", "r²SCAN Fermi sheets at 295 K, for the sum over their triangles, in our DFT code (6 atoms): 143 s on 16 vCPUs (Intel Xeon).", "PBEsol Fermi sheets at 295 K, for the sum over their triangles, in our DFT code, 2 runs (6 atoms): 61 to 649 s each on 16 vCPUs (Intel Xeon).", "LAK Fermi sheets at 295 K, for the sum over their triangles, in our DFT code, 2 runs (6 atoms): 70 to 892 s each on 16 vCPUs (AMD EPYC, Intel Xeon).", "HSE06 Fermi sheets at 295 K, for the sum over their triangles, in our DFT code (6 atoms): 92 s on 16 vCPUs (Intel Xeon).", "r²SCAN with spin–orbit coupling Fermi sheets at 295 K, for the sum over their triangles, in our DFT code, in which at least one calculation stopped for want of memory: 88 s on 16 vCPUs (Intel Xeon).", "r²SCAN with spin–orbit coupling Fermi sheets at 295 K, for the sum over their triangles, in our DFT code (6 atoms): 104 s on 32 vCPUs (Intel Xeon)."]}